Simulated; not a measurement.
{"material": "amorphous Ge₁₉Sn₁₅Te₆₆", "family": "selector and phase-change alloys", "design": {"base": "Te", "second": "Sn", "second_percent": 15, "third": "Ge", "third_percent": 19, "fourth": null, "fourth_percent": 0}, "nominal_atomic_percent": {"Ge": 19.0, "Sn": 15.0, "Te": 66.0}, "method": "One cell of this glass, which learned potentials quenched from the melt and DFT then relaxed. One cell's values scatter about the glass's. The melts were cooled under a load, which was chosen to bring six trial glasses near their measured densities. So fast a quench leaves more disorder than a real glass has, and the composition may really crystallise or unmix. VASP then calculated the cells in r²SCAN+rVV10 at one k-point, without spin. A cell counts as relaxed if no force is over 0.15 eV/Å. A learned potential proposes how the ions follow a strain or a field, and directions in which it slides are pinned. That can leave one cell's modulus a fifth too high. The moduli are Voigt's averages, an upper bound. Neighbours are counted within 0.4 Å of the sum of their covalent radii but not across four-membered rings, and their means are over the atoms. The mean bond length averages each kind of bond's median. The formation energy is from the elements' crystals and molecules, whose runs had their own cutoff and k-meshes, with no correction. The electrons' responses are plain r²SCAN's. The spectrum is of independent electrons on a finer mesh, with the empty bands raised by HSE06's shift. Tauc's line is fitted where α is 100,000 to 400,000 per cm. The index is at 1550 nm, from that spectrum alone. The index leaves out the defects' absorption, below the Tauc gap or under 0.25 eV in r²SCAN. A nearly gapless cell's index can be a fifth from the others'.", "check_against_measurements": {"summary": "Against measurements on chalcogenide films and glasses, this method's mean error, and its root-mean-square error in a change, were: density 3% low and 4% (32 cases, and 1 with no value); Young's modulus 14% low and 20% (32 cases); index 7% high and 11% (18 cases); dielectric constant κ 4% high and 24% (8 cases, and 2 with no value); Tauc gap 22% low and 29% (27 cases). Over amorphous materials of all sorts, they were 1% high and 2% for 50 bond lengths, and 1% high and 13% for 53 coordination numbers. Between like materials the Tauc gap did no better than predicting no change. There were too few cases to judge dielectric constant κ. No formation energy or thermal conductivity was compared.", "properties": {"density": {"bar": "met", "least_change_taken_as_resolved": "10%"}, "Young's modulus": {"bar": "missed, with an error in a change of 20%, against a bar of 13% and 44% for predicting no change", "least_change_taken_as_resolved": "22%"}, "refractive index": {"bar": "missed, with an error in a change of 11%, against a bar of 3.5% and 22% for predicting no change", "least_change_taken_as_resolved": "13%"}, "mean bond length": {"bar": "missed, with an error in a change of 2.7% among films, against a bar of 2% and 22% for predicting no change", "least_change_taken_as_resolved": "4%"}, "mean coordination number": {"bar": "missed, with an error in a change of 13% (15% among films), against a bar of 10% and 69% for predicting no change", "least_change_taken_as_resolved": "17%"}}, "failed": {"Tauc gap, between like materials": "an error in a change of 29%, against a bar of 9% and 24% for predicting no change"}}, "atoms_in_the_cell": {"Ge": 19, "Sn": 15, "Te": 66}, "density_g_per_cm3": 5.741, "youngs_modulus_gpa": 22.855, "mean_coordination": 2.94, "mean_bond_length_angstrom": 2.846, "formation_energy_ev_per_atom": -0.012, "refractive_index": 4.75, "bulk_modulus_gpa": 19.058, "shear_modulus_gpa": 8.789, "hse06_gap_between_levels_at_gamma_ev": 0.288, "failures": ["It gave no response to a field. Its gap in r²SCAN is under 0.25 eV, which is too narrow for a finite field."], "structure_from_the_learned_potential": {"cubic_cell_side_angstrom": 14.878, "positions_angstrom": {"Ge": [[14.223, 5.704, 14.093], [6.275, 9.686, 12.941], [10.28, 14.35, 1.575], [6.086, 2.578, 10.719], [4.15, 9.29, 4.564], [4.436, 8.211, 0.949], [14.696, 4.62, 6.566], [1.238, 0.946, 6.786], [10.9, 7.042, 12.112], [9.439, 3.033, 3.78], [11.703, 9.529, 1.919], [8.209, 7.663, 3.173], [7.621, 2.382, 7.351], [1.739, 14.131, 1.759], [11.724, 3.221, 12.638], [13.303, 9.373, 13.421], [6.423, 13.376, 12.187], [12.499, 7.012, 10.228], [9.927, 14.221, 12.9]], "Sn": [[5.057, 6.723, 10.451], [1.75, 1.878, 2.387], [2.169, 11.894, 6.457], [9.955, 10.825, 4.952], [4.391, 14.634, 8.535], [12.436, 7.257, 5.062], [13.477, 14.022, 14.229], [1.304, 10.821, 0.152], [7.728, 5.254, 13.41], [5.669, 4.258, 4.622], [13.915, 12.736, 6.495], [4.925, 10.275, 9.064], [8.564, 1.401, 14.197], [2.097, 7.73, 7.313], [3.34, 3.752, 7.982]], "Te": [[13.407, 10.154, 8.55], [4.638, 1.125, 2.248], [14.487, 11.557, 12.542], [14.502, 7.506, 11.99], [14.118, 6.944, 7.63], [1.392, 9.264, 4.78], [6.626, 11.882, 14.303], [0.283, 2.813, 8.362], [2.917, 13.403, 14.343], [8.038, 9.532, 10.968], [0.326, 6.788, 3.556], [3.808, 10.646, 1.745], [4.936, 7.888, 6.837], [11.16, 14.355, 4.005], [4.285, 12.746, 10.873], [2.01, 2.631, 14.344], [5.051, 12.264, 6.811], [8.38, 5.325, 4.836], [11.441, 5.484, 14.186], [8.79, 10.591, 2.304], [5.577, 3.942, 1.548], [11.528, 1.56, 0.655], [14.86, 3.612, 12.403], [5.073, 4.616, 12.466], [12.692, 10.215, 4.451], [12.702, 4.345, 10.328], [12.623, 12.616, 10.331], [12.548, 4.066, 5.047], [6.257, 4.495, 8.069], [6.886, 8.002, 14.843], [7.712, 14.539, 1.556], [2.395, 4.891, 1.275], [12.08, 0.225, 11.659], [3.902, 9.045, 12.08], [1.912, 10.2, 8.881], [3.592, 13.432, 3.417], [13.865, 4.264, 2.634], [7.284, 1.648, 4.836], [10.882, 12.467, 14.682], [8.399, 3.664, 1.333], [10.798, 7.083, 2.578], [5.881, 0.913, 13.032], [14.552, 0.389, 4.847], [9.079, 3.076, 11.798], [2.374, 5.986, 9.732], [14.602, 12.474, 1.943], [14.105, 8.569, 0.948], [8.708, 12.85, 10.985], [10.186, 7.403, 7.192], [10.723, 9.461, 13.081], [2.757, 6.952, 14.27], [1.102, 13.908, 8.546], [10.005, 3.145, 8.189], [10.649, 10.008, 8.16], [3.703, 1.314, 6.042], [7.962, 8.923, 5.762], [11.336, 13.659, 7.886], [3.426, 1.956, 10.267], [11.811, 1.412, 7.004], [6.484, 10.885, 4.009], [1.241, 0.051, 12.804], [4.655, 7.05, 3.265], [8.525, 6.666, 10.914], [2.101, 5.018, 5.371], [8.904, 13.432, 5.269], [7.211, 0.298, 8.804]]}}, "structure_relaxed_by_dft": {"cubic_cell_side_angstrom": 14.963, "positions_angstrom": {"Ge": [[14.222, 5.896, 14.2], [6.38, 9.713, 13.049], [10.424, 14.33, 1.496], [6.111, 2.575, 10.927], [4.143, 9.481, 4.746], [4.591, 8.563, 1.01], [0.042, 4.484, 6.267], [1.329, 0.842, 6.717], [10.91, 7.176, 11.952], [9.26, 2.889, 3.645], [11.55, 9.466, 1.917], [8.25, 7.593, 3.286], [7.695, 2.391, 7.338], [1.502, 14.329, 1.918], [11.769, 3.353, 12.692], [13.359, 9.525, 13.365], [6.364, 13.419, 12.292], [12.644, 7.015, 10.182], [9.839, 14.268, 13.002]], "Sn": [[5.068, 6.7, 10.571], [1.472, 2.059, 2.581], [2.483, 11.765, 6.406], [9.995, 10.798, 5.092], [4.506, 14.719, 8.669], [12.572, 7.167, 5.067], [13.51, 14.046, 14.181], [1.411, 10.898, 0.208], [7.871, 5.293, 13.358], [5.773, 4.463, 4.946], [13.978, 12.628, 6.49], [4.907, 10.395, 9.2], [8.581, 1.499, 14.451], [2.105, 7.632, 7.383], [3.356, 3.67, 8.098]], "Te": [[13.671, 10.284, 8.513], [4.519, 1.444, 2.143], [14.65, 11.678, 12.585], [14.595, 7.575, 12.027], [14.19, 6.608, 7.552], [1.237, 9.117, 4.904], [6.632, 11.929, 14.402], [0.371, 2.748, 8.253], [2.897, 13.528, 14.712], [8.009, 9.739, 10.939], [0.225, 6.914, 3.547], [3.789, 11.057, 2.074], [4.935, 7.952, 7.049], [11.584, 13.852, 3.766], [4.196, 12.832, 11.024], [1.893, 2.75, 14.601], [5.271, 12.416, 6.963], [8.581, 5.259, 4.93], [11.415, 5.681, 14.116], [8.825, 10.58, 2.419], [5.263, 4.092, 1.703], [11.494, 1.53, 0.485], [14.897, 3.702, 12.63], [5.126, 4.611, 12.649], [12.655, 10.101, 4.368], [12.73, 4.339, 10.328], [12.885, 12.819, 10.301], [12.766, 3.973, 4.764], [6.254, 4.483, 8.14], [7.058, 8.019, 14.929], [7.894, 14.688, 1.772], [2.356, 5.083, 1.41], [11.99, 0.212, 11.66], [3.977, 9.065, 12.186], [1.86, 10.08, 9.013], [3.183, 13.502, 3.756], [13.875, 4.048, 2.265], [7.04, 1.689, 4.848], [10.889, 12.434, 14.692], [8.25, 3.906, 1.319], [10.838, 6.976, 2.641], [5.891, 0.857, 13.207], [14.606, 0.466, 4.834], [9.093, 2.942, 11.919], [2.373, 5.887, 9.798], [14.526, 12.542, 1.849], [13.969, 8.728, 0.846], [8.6, 12.87, 11.013], [10.369, 7.513, 7.312], [10.837, 9.674, 12.73], [2.94, 7.076, 14.465], [1.224, 13.733, 8.314], [10.153, 3.123, 8.078], [10.799, 10.16, 8.15], [3.822, 1.309, 6.106], [7.998, 8.935, 5.906], [11.519, 13.748, 7.858], [3.434, 1.892, 10.419], [11.937, 1.441, 6.777], [6.595, 10.993, 4.228], [1.297, 0.133, 13.061], [4.834, 7.308, 3.319], [8.481, 6.809, 10.834], [2.532, 5.033, 5.483], [9.227, 13.532, 5.188], [7.33, 0.355, 8.872]]}}, "run_times": ["melt and quench on a learned NEP in LAMMPS, and an anneal on PET-MAD-S 1.6, 6 runs (100 atoms): 894 to 1,059 s each on 4 vCPUs (AMD EPYC).", "r²SCAN+rVV10 relaxation in VASP, 6 runs (100 atoms): 628 to 1,205 s each on 16 vCPUs (AMD EPYC, Intel Xeon).", "a step, with no result, 4 runs: 55 to 152 s each on 16 vCPUs (AMD EPYC, Intel Xeon).", "r²SCAN+rVV10 elastic constants in VASP, 6 runs (100 atoms): 1,011 to 2,055 s each on 16 vCPUs (AMD EPYC, Intel Xeon).", "HSE06 levels in VASP, 4 runs (100 atoms): 238 to 288 s each on 16 vCPUs (AMD EPYC).", "r²SCAN optical spectrum in VASP, 4 runs (100 atoms): 468 to 748 s each on 16 vCPUs (AMD EPYC, Intel Xeon)."]}